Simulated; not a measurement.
{"formula": "SrSc2MgAu4", "space_group": "R-3m", "property": "electric field gradients and quadrupole couplings", "method": {"name": "r²SCAN", "program": "dft", "known_error": "These runs use's own PAW data, which differ from the ground state's."}, "notes": ["The gradients are for atoms at rest. Vzz is the tensor's principal value of largest size. A coupling is the size of eQVzz/h, for the isotope's tabulated quadrupole moment Q (Stone, IAEA, INDC(NDS)-0833, 2021). A site's number counts its element's sites in the structure's order.", "Spin–orbit coupling is left out, which can move the gradients at and beside Au. In our tests it moved some heavy elements' by next to nothing, and Bi's in Bi₂Se₃ by over half."], "caution": "Some of these results are doubtful; see the notes after them.", "structure": {"cell": {"a": 4.693, "c": 27.539}, "sites": [["Sr", "3a", 0, 0, 0], ["Sc", "6c", 0, 0, 0.2348], ["Mg", "3b", 0, 0, 0.5], ["Au", "6c", 0, 0, 0.1305], ["Au", "6c", 0, 0, 0.4017]], "relaxed_in": "r²SCAN", "starting_structure": "a calculated one from the Alexandria database"}, "values": {"sites": {"Sr": {"Vzz_1e21_V_per_m2": -2.84, "asymmetry": 0.0, "isotope": "87Sr", "quadrupole_coupling_size_MHz": 20.9, "highest_NQR_line_MHz": 3.49}, "Sc": {"Vzz_1e21_V_per_m2": 3.66, "asymmetry": 0.0, "isotope": "45Sc", "quadrupole_coupling_size_MHz": 19.5, "highest_NQR_line_MHz": 4.17}, "Mg": {"Vzz_1e21_V_per_m2": 0.24, "asymmetry": 0.0, "isotope": "25Mg", "quadrupole_coupling_size_MHz": 1.15, "highest_NQR_line_MHz": 0.344}, "Au1": {"Vzz_1e21_V_per_m2": 1.89, "asymmetry": 0.0, "Vzz_axis": "along c (towards a neighbouring Sc)", "isotope": "197Au", "quadrupole_coupling_size_MHz": 25.0, "highest_NQR_line_MHz": 12.5}, "Au2": {"Vzz_1e21_V_per_m2": 1.01, "asymmetry": 0.0, "Vzz_axis": "along c (towards a neighbouring Mg)", "isotope": "197Au", "quadrupole_coupling_size_MHz": 13.4, "highest_NQR_line_MHz": 6.7}}}, "ground_state": {"method": "r²SCAN", "program": "dft", "energy_above_hull_meV_per_atom": 70, "magnetic_order": "none"}, "notes_on_the_results": {"notes": ["By Löwdin's projections in the DFT code, Au1's d orbitals hold 9.66 electrons, and dxy + dx²−y² − (dxz + dyz)/2 − dz² is 0.00, with z along the axis of Vzz; Au2's d orbitals hold 9.66 electrons, and dxy + dx²−y² − (dxz + dyz)/2 − dz² is −0.05, with z along the axis of Vzz. These counts move charge from anions to cations, so they compare only between sites with like neighbours, and to about 0.03 electron. A positive imbalance makes Vzz more positive, but uneven p orbitals, which aren't counted, often outweigh it.", "The gradient at Au1 and Au2 is less sure than the known error says. Those of linear gold(I) were 11 to 38% too small, and those of square-planar gold(III) up to 1.9 mm/s off, most of all where the measured one is near zero.", "At Sr, Sc and Mg, a coarser mesh of k-points may change the gradient by up to a quarter, or by 0.04 × 10²¹ V/m² where it is small."]}, "run_times": {"this_property": ["r²SCAN single point with electric field gradients (8 atoms, 2,700 k-points): 85 s on 4 vCPUs (Intel Xeon).", "r²SCAN single point with electric field gradients on a coarser k-mesh as a check (8 atoms, 1,323 k-points): 44 s on 4 vCPUs (Intel Xeon).", "r²SCAN single point (8 atoms, 578 k-points): 47 s on 4 vCPUs (Intel Xeon).", "Together these used 12 vCPU-minutes."]}}